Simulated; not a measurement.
{"material": "amorphous SiO₂/largely crystalline HfO₂ with an oxide layer of 75% Sr and 25% Ga", "family": "dipole layers between amorphous silica and largely crystalline hafnia", "design": {"dopant": "Sr", "codopant": "Ga", "share": 25}, "added_cations_1e14_per_cm2": {"Ga": 1.81, "Sr": 5.44}, "method": "Learned potentials made this structure. NEP89 quenched the two films, and PET-MAD relaxed them, and then, with every mass set to 25 u, melted the middle of the stack at 5000 K, held it at 3200 K for 4.5 ps, cooled it to 1400 K in 9 ps and then to 100 K, and relaxed it. r²SCAN at 500 eV (PAW, Γ point, dipole correction) then relaxed it for up to 12 steps, towards 0.12 eV/Å. Atoms tagged 0 stayed where the potentials put them, and those tagged 2 moved as one body. The undoped stacks' and crystalline oxides' values were calculated beforehand in the DFT code, with the same PAW files. A threshold shift is the vacuum step of a blank, which is the same stack with a layer of HfO₂, less this stack's.", "check_against_measurements": "This method missed its check: for six elements, differences between mean shifts were 0.32 V off, where 0.25 was allowed and predicting no change gives 0.44. That supports a large change's direction, and not its size. The other quantities are unchecked. No measured shift was compared for Ga. Measured with Sr alone, in other stacks: the most negative of five caps of unknown dose (Kirsch et al., Applied Physics Letters, 2008), whose shifts were 0.25 to 0.6 V in size (Sivasubramani et al., VLSI Symposium 2007).", "limits": "There is no silicon channel, gate metal or fixed charge, and the layer was put at the interface by hand. The potentials have no explicit long-range electrostatics. PET-MAD's energies favour large dipoles more than r²SCAN's do, so it probably exaggerates differences between layers. The slab's free faces can set its gap. The melt's height is fixed by an assumed volume for each oxide, which the added thickness mostly repeats.", "note": "This is one small glass. Its step scatters from glass to glass by 0.6 to 1.2 V, depending on the layer, so only the mean of many is a prediction. A state's shares are as the DFT code divides it among the atoms, and another division would give other shares.", "zero_of_the_shifts": "The blank only adds HfO₂ to HfO₂, which should shift nothing, yet its vacuum step lies 0.26 ± 0.05 V from that of the stack with no layer, for an unknown cause. So the zero of these shifts is unsure by about that much, and those from the blank were mostly more negative than the measured ones.", "threshold_shift_of_all_cells_V": {"mean": -0.777, "standard_error": 0.074, "cells": 128, "mean_from_the_stack_with_no_layer": -0.512}, "r2SCAN": {"vacuum_step_hafnia_less_silica_eV": -1.903, "slab_gap_eV": 3.459, "highest_filled_state_shares": {"O": 0.94, "Si": 0.04, "Hf": 0.0, "Ga": 0.0, "Sr": 0.01}, "lowest_empty_state_shares": {"O": 0.53, "Si": 0.03, "Hf": 0.15, "Ga": 0.21, "Sr": 0.07}, "threshold_shift_V": 0.359, "largest_force_left_eV_per_angstrom": 0.096, "dopants": {"Ga": {"effective_coordination_number": 3.97, "oxygen_bond_angstrom": 1.87, "share_of_its_oxygens_on_Si": 0.38, "share_of_its_oxygens_on_Hf": 0.62}, "Sr": {"effective_coordination_number": 4.73, "oxygen_bond_angstrom": 2.513, "share_of_its_oxygens_on_Si": 0.83, "share_of_its_oxygens_on_Hf": 0.39}}, "Si_O_Si_bridges": 39, "oxygens_on_one_Si": 18, "O_O_bonds": 0}, "structure_from_the_learned_potentials": {"cell_angstrom": [10.5, 10.5, 29.0], "elements": "O Si Si Si O O O Si O O O O O O O Si O O Si Si O O Si O O Si O O Si O Si O Si O Si O O O Si O O O O O Si Si O O O Si O O O O Si O O Si O O O O O Si O Si O Si Si Si O O O O O Hf O Hf O O Hf Hf Hf Hf Hf O O O Hf O O O O Hf O Hf O O O O O O O O O O O O O Hf O Hf Hf O Hf Hf O O O O Hf Hf O O O Hf O O Hf O Hf Hf Hf O O O Hf O O O O Hf O O Ga O O Sr O Sr Sr O O O O O Ga Sr Sr O Sr", "tags": "11101010011010101100010010001110100001111110111101101010100001010011101011112111111121212122222122121222122212212221111121112221112222112212212111111111111111111", "positions_angstrom": [[0.524, 7.329, 13.45], [6.116, 9.314, 10.462], [3.394, 6.572, 15.552], [6.634, 8.382, 7.488], [0.512, 1.817, 12.096], [3.826, 2.789, 8.802], [6.83, 8.123, 11.411], [9.465, 2.589, 8.255], [0.504, 2.255, 7.791], [8.49, 6.841, 12.777], [3.458, 8.042, 14.751], [0.215, 10.23, 7.749], [4.573, 9.091, 10.687], [9.564, 5.928, 6.068], [6.772, 0.246, 10.998], [0.152, 10.073, 6.113], [0.782, 6.282, 10.348], [6.054, 1.87, 13.074], [8.408, 1.641, 5.819], [4.251, 2.934, 7.263], [5.741, 6.997, 7.489], [5.283, 1.58, 16.315], [5.97, 5.375, 7.41], [7.142, 5.053, 6.347], [6.572, 5.437, 11.472], [5.689, 0.572, 6.081], [8.088, 7.968, 6.944], [10.138, 7.206, 8.378], [9.778, 2.622, 11.375], [8.48, 10.313, 19.66], [6.034, 4.339, 10.371], [8.391, 1.663, 7.453], [3.304, 3.247, 10.241], [6.766, 9.087, 8.93], [2.854, 0.858, 6.126], [1.548, 0.157, 5.454], [4.211, 0.313, 5.411], [1.301, 0.702, 9.948], [9.971, 7.131, 9.964], [6.643, 2.873, 10.62], [4.442, 4.305, 10.723], [9.248, 9.206, 13.731], [1.834, 3.9, 9.975], [4.683, 4.481, 6.963], [9.733, 8.003, 12.768], [6.373, 0.379, 16.221], [9.242, 4.094, 15.428], [9.425, 2.346, 9.84], [3.076, 2.492, 6.201], [6.875, 1.692, 11.748], [8.531, 6.417, 10.148], [6.43, 4.784, 8.846], [9.977, 8.313, 11.129], [9.149, 4.119, 7.859], [7.575, 6.701, 11.414], [2.651, 0.53, 7.736], [1.896, 6.583, 16.3], [9.586, 7.378, 6.845], [9.504, 0.503, 5.42], [8.792, 3.213, 5.42], [6.974, 1.133, 5.23], [3.085, 2.043, 11.312], [6.045, 9.573, 6.575], [1.834, 0.973, 11.466], [5.433, 1.809, 7.117], [8.686, 4.574, 6.365], [8.503, 2.037, 12.208], [8.013, 5.1, 15.92], [1.154, 4.891, 11.063], [1.196, 0.878, 8.37], [7.925, 0.834, 16.024], [10.424, 8.464, 5.948], [8.582, 2.527, 20.126], [10.224, 4.185, 11.603], [3.092, 2.306, 18.161], [8.579, 6.545, 18.331], [10.246, 1.228, 21.955], [3.088, 3.758, 19.657], [2.049, 10.226, 12.381], [8.526, 7.858, 20.043], [4.922, 1.371, 18.418], [10.296, 3.848, 19.717], [10.315, 9.214, 19.534], [6.726, 9.107, 19.616], [6.746, 5.007, 23.343], [1.437, 5.126, 19.975], [4.997, 8.959, 23.708], [4.91, 2.67, 20.065], [4.997, 7.591, 22.238], [3.274, 5.231, 18.27], [3.241, 3.756, 21.758], [6.745, 6.475, 21.949], [10.249, 3.756, 21.761], [10.245, 5.005, 23.346], [3.243, 1.227, 21.952], [8.484, 1.166, 18.21], [4.992, 3.71, 23.708], [1.498, 8.956, 23.709], [4.814, 6.663, 16.381], [10.244, 6.475, 21.953], [1.927, 10.228, 15.829], [1.497, 3.709, 23.72], [1.494, 0.898, 23.77], [8.495, 0.902, 23.769], [6.82, 5.087, 14.885], [8.492, 6.154, 23.767], [6.752, 3.754, 21.76], [4.996, 0.9, 23.762], [3.421, 5.266, 14.646], [4.996, 2.341, 22.237], [6.753, 9.004, 21.754], [1.61, 0.907, 17.426], [1.495, 7.59, 22.235], [1.494, 6.152, 23.767], [8.496, 7.592, 22.236], [1.599, 6.46, 18.457], [5.003, 10.398, 19.857], [10.184, 10.42, 17.662], [1.438, 2.621, 20.146], [1.473, 7.891, 20.095], [10.245, 10.252, 23.341], [3.255, 9.266, 19.628], [1.56, 10.368, 19.347], [5.58, 9.681, 15.438], [3.247, 6.476, 21.953], [6.748, 10.256, 23.34], [10.248, 9.005, 21.754], [6.558, 10.355, 17.832], [6.948, 3.868, 19.617], [5.487, 5.163, 19.566], [1.495, 2.343, 22.244], [8.497, 2.345, 22.242], [3.244, 10.252, 23.339], [8.5, 3.71, 23.719], [8.62, 6.645, 16.135], [10.323, 7.695, 18.136], [3.244, 5.005, 23.344], [6.749, 1.227, 21.95], [6.787, 7.572, 18.202], [4.997, 6.152, 23.77], [8.499, 8.959, 23.711], [4.894, 6.606, 18.389], [3.245, 9.004, 21.753], [10.034, 2.493, 18.116], [3.68, 9.553, 15.863], [0.03, 5.056, 17.862], [3.203, 7.813, 18.255], [1.024, 5.06, 14.186], [3.611, 10.315, 17.669], [6.631, 7.548, 14.612], [0.213, 8.379, 15.715], [8.61, 5.126, 19.803], [2.158, 5.21, 12.223], [5.007, 7.879, 20.08], [7.594, 4.829, 17.508], [6.786, 2.347, 18.311], [10.447, 3.592, 16.7], [5.093, 3.443, 14.497], [2.819, 8.043, 12.018], [1.037, 2.356, 15.96], [9.684, 1.014, 14.228]]}, "structure_after_r2SCAN": {"cell_angstrom": [10.5, 10.5, 29.0], "elements": "O Si Si Si O O O Si O O O O O O O Si O O Si Si O O Si O O Si O O Si O Si O Si O Si O O O Si O O O O O Si Si O O O Si O O O O Si O O Si O O O O O Si O Si O Si Si Si O O O O O Hf O Hf O O Hf Hf Hf Hf Hf O O O Hf O O O O Hf O Hf O O O O O O O O O O O O O Hf O Hf Hf O Hf Hf O O O O Hf Hf O O O Hf O O Hf O Hf Hf Hf O O O Hf O O O O Hf O O Ga O O Sr O Sr Sr O O O O O Ga Sr Sr O Sr", "tags": "11101010011010101100010010001110100001111110111101101010100001010011101011112111111121212122222122121222122212212221111121112221112222112212212111111111111111111", "positions_angstrom": [[0.626, 7.329, 13.372], [6.146, 9.326, 10.461], [3.654, 6.595, 15.407], [6.634, 8.382, 7.488], [0.542, 1.915, 12.039], [3.826, 2.789, 8.802], [6.824, 8.092, 11.392], [9.465, 2.589, 8.255], [0.504, 2.255, 7.791], [8.558, 6.845, 12.734], [3.726, 8.061, 14.613], [0.215, 10.23, 7.749], [4.594, 9.164, 10.663], [9.564, 5.928, 6.068], [6.846, 0.227, 11.007], [0.152, 10.073, 6.113], [0.817, 6.324, 10.349], [6.083, 1.829, 13.071], [8.408, 1.641, 5.819], [4.251, 2.934, 7.263], [5.741, 6.997, 7.489], [5.605, 1.544, 16.238], [5.97, 5.375, 7.41], [7.142, 5.053, 6.347], [6.624, 5.411, 11.468], [5.689, 0.572, 6.081], [8.088, 7.968, 6.944], [10.138, 7.206, 8.378], [9.766, 2.675, 11.349], [8.796, 10.237, 19.547], [6.052, 4.328, 10.37], [8.391, 1.663, 7.453], [3.304, 3.28, 10.227], [6.766, 9.087, 8.93], [2.854, 0.858, 6.126], [1.548, 0.157, 5.454], [4.211, 0.313, 5.411], [1.311, 0.687, 9.946], [9.995, 7.15, 9.956], [6.649, 2.858, 10.625], [4.458, 4.319, 10.706], [9.343, 9.174, 13.732], [1.831, 3.914, 9.924], [4.683, 4.481, 6.963], [9.807, 7.995, 12.732], [6.689, 0.344, 16.111], [9.499, 3.993, 15.344], [9.406, 2.338, 9.833], [3.076, 2.492, 6.201], [6.913, 1.677, 11.75], [8.564, 6.42, 10.132], [6.43, 4.784, 8.846], [10.0, 8.344, 11.105], [9.149, 4.119, 7.859], [7.606, 6.691, 11.392], [2.651, 0.53, 7.736], [2.174, 6.617, 16.183], [9.586, 7.378, 6.845], [9.504, 0.503, 5.42], [8.792, 3.213, 5.42], [6.974, 1.133, 5.23], [3.095, 2.066, 11.293], [6.045, 9.573, 6.575], [1.838, 1.019, 11.45], [5.433, 1.809, 7.117], [8.686, 4.574, 6.365], [8.532, 2.052, 12.213], [8.279, 5.009, 15.834], [1.153, 4.901, 11.017], [1.196, 0.878, 8.37], [8.241, 0.801, 15.93], [10.424, 8.464, 5.948], [8.917, 2.464, 19.998], [10.196, 4.242, 11.532], [3.429, 2.258, 18.038], [8.911, 6.473, 18.22], [10.584, 1.163, 21.824], [3.446, 3.716, 19.515], [1.984, 10.301, 12.427], [8.856, 7.782, 19.916], [5.25, 1.298, 18.318], [10.641, 3.784, 19.593], [10.641, 9.153, 19.417], [7.051, 9.028, 19.484], [7.084, 4.942, 23.213], [1.773, 5.07, 19.838], [5.335, 8.894, 23.578], [5.232, 2.578, 19.957], [5.335, 7.526, 22.107], [3.575, 5.166, 18.092], [3.579, 3.691, 21.627], [7.083, 6.41, 21.818], [10.587, 3.691, 21.63], [10.583, 4.94, 23.216], [3.582, 1.162, 21.822], [8.809, 1.094, 18.104], [5.331, 3.645, 23.578], [1.836, 8.89, 23.579], [5.069, 6.65, 16.246], [10.583, 6.41, 21.823], [2.229, 10.191, 15.748], [1.836, 3.644, 23.59], [1.833, 0.833, 23.64], [8.833, 0.837, 23.638], [7.061, 5.016, 14.834], [8.83, 6.088, 23.637], [7.091, 3.689, 21.63], [5.335, 0.835, 23.632], [3.644, 5.305, 14.487], [5.334, 2.276, 22.106], [7.091, 8.939, 21.624], [1.924, 0.878, 17.327], [1.833, 7.525, 22.104], [1.832, 6.087, 23.637], [8.834, 7.527, 22.105], [1.919, 6.409, 18.323], [5.339, 10.312, 19.748], [10.502, 10.356, 17.558], [1.785, 2.565, 20.014], [1.798, 7.83, 19.969], [10.584, 10.187, 23.21], [3.583, 9.198, 19.508], [1.887, 10.303, 19.239], [5.873, 9.657, 15.339], [3.585, 6.411, 21.822], [7.086, 10.191, 23.209], [10.586, 8.94, 21.623], [6.884, 10.282, 17.712], [7.278, 3.812, 19.488], [5.732, 5.032, 19.426], [1.833, 2.278, 22.114], [8.836, 2.28, 22.111], [3.583, 10.187, 23.209], [8.839, 3.645, 23.588], [8.92, 6.541, 16.042], [10.639, 7.639, 18.017], [3.582, 4.94, 23.214], [7.087, 1.162, 21.819], [7.106, 7.487, 18.073], [5.335, 6.087, 23.64], [8.837, 8.894, 23.58], [5.211, 6.524, 18.256], [3.583, 8.939, 21.622], [10.378, 2.41, 18.012], [3.988, 9.547, 15.741], [0.338, 4.994, 17.735], [3.537, 7.738, 18.153], [1.214, 5.093, 14.167], [3.928, 10.257, 17.567], [6.895, 7.504, 14.596], [0.454, 8.396, 15.626], [8.942, 5.061, 19.692], [2.19, 5.151, 12.164], [5.341, 7.786, 19.952], [7.874, 4.749, 17.432], [7.113, 2.268, 18.222], [10.738, 3.516, 16.591], [5.252, 3.438, 14.508], [2.86, 8.125, 11.956], [1.36, 2.309, 15.857], [9.96, 0.981, 14.104]]}, "run_times": ["melt and quench of 2 cells with the learned potential PET-MAD, 64 runs (161 atoms): 2,079 to 7,228 s each on 4 vCPUs (AMD EPYC, Intel Xeon).", "r²SCAN relaxation, 128 runs (161 atoms): 100 to 903 s each on 16 vCPUs (AMD EPYC, Intel Xeon).", "HSE06 single point, 4 runs (161 atoms): 386 to 603 s each on 16 vCPUs (AMD EPYC)."]}